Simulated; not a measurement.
{"formula": "ZrFe4Sb", "space_group": "F-43m", "property": "magnetocrystalline anisotropy and orbital moments", "method": {"name": "r²SCAN with spin–orbit coupling, by second variation with a local stand-in for r²SCAN's exchange–correlation kernel in the spins' response", "program": "dft", "known_error": "We haven't tested its orbital moments against measurements."}, "notes": ["Orbital moments are means over a site's atoms, within atomic spheres, in second variation, and positive where parallel to the atom's spin.", "The finest k-mesh has 432 points, with 60 empty bands and a smearing of 0.1 eV.", "The remaining notes are on the crystal's structure and ground state.", "r²SCAN puts the magnetic metals Cr, Fe and Co too low in energy beside many of their compounds, so one that has been made can seem unstable, most of all where that element is among its competing phases.", "r²SCAN can give a metal moments that are too large, or that the real one lacks, and can choose the wrong order."], "structure": {"cell": {"a": 7.076}, "sites": [["Zr", "4a", 0, 0, 0], ["Fe", "16e", 0.6257, 0.6257, 0.6257], ["Sb", "4c", 0.25, 0.25, 0.25]], "relaxed_in": "r²SCAN", "starting_structure": "a calculated one from the Alexandria database"}, "values": {"anisotropy_constant_MJ_per_m3": null, "spin_magnetisation_T": 1.19, "orbital_moments_μB": {"spins along a": {"Zr": -0.018, "Fe": 0.051, "Sb": -0.006}}}, "ground_state": {"method": "r²SCAN", "program": "dft", "energy_above_hull_meV_per_atom": 130, "magnetic_order": "ferrimagnetic"}, "notes_on_the_results": {"notes": ["Spin–orbit coupling is added to the collinear state by second variation. In r²SCAN the spin moments within atomic spheres are Zr −0.75, Fe 2.67 μB.", "The crystal and its order are cubic, so to second order in the coupling no direction is favoured. The fourth-order constant that is left isn't calculated. In a metal it is usually some hundredths of a MJ/m³, but can be much more where an atom has a large orbital moment."]}, "run_times": {"this_property": ["r²SCAN single point with force-theorem magnetic anisotropy (6 atoms, 432 k-points, spin-polarised): 91 s on 4 vCPUs (Intel Xeon)."]}}